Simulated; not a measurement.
{"formula": "SrCa5Zn4", "space_group": "P4/mmm", "property": "optical response and colour of a metal", "method": {"name": "r²SCAN", "program": "dft", "known_error": "In our tests on 21 metals, its reflectance near 633 nm missed the measured one by 4 percentage points in the median, but by 19 to 28 in copper, TiN and AuAl₂, and in an earlier test by 38 in VN."}, "notes": ["The spectrum is that of independent particles, without local fields or spin–orbit coupling. The free electrons' damping isn't calculated, but taken as 0.1 eV. The transitions between bands are smeared by 0.1 eV, and their lifetimes, which would smooth peaks and dips, are left out.", "A reflectance is a flat surface's at normal incidence, and the colour is that of its mirror reflection in daylight. They and ε are means over polarisations. The film is free-standing and has that mean ε, and the sunlight is AM1.5G. The sphere is far smaller than the wavelength, and a value for a range is a mean over photon energy.", "The lowest plasmon is taken as the first energy at which ε₁ rises through zero with an ε₂ under 2, or under 5 if that zero is sharp. The strongest peak of energy loss can lie far higher. Over 8 eV ε₁ often grazes zero, so the plasmon can be many eV wide, and another zero could have counted. Its energy hasn't been tested against measurement."], "values": {"unscreened_plasma_energy_of_free_electrons_eV": 4.49, "least_unscreened_plasma_energy_over_polarisations_eV": 3.76, "polarisation_of_plasmon_and_onset": "across c", "lowest_plasmon_eV": 9.46, "interband_onset_eV": null, "reflectance_percent": {"450 nm": 52, "550 nm": 58, "633 nm": 65, "650 nm": 68}, "permittivity_at_633_nm": {"ε1": -6.8, "ε2": 6.2}, "interband_ε2": {"0.5 eV": 52, "0.75 eV": 24, "1 eV": 12, "1.25 eV": 8.1, "1.5 eV": 12, "2 eV": 6.1, "3 eV": 4.4, "5 eV": 3.1}, "plasmonic_quality_−ε1/ε2_at_633_nm": 1.1, "colour_CIELAB": {"L*": 81, "a*": 1, "b*": 5, "C*": 5}, "sunlight_absorbed_by_an_opaque_piece_percent": 31, "daylight_through_a_10_nm_film_percent": 47, "width_of_hyperbolic_range_eV": 0.0, "absorption_of_a_small_sphere_in_water_um2_per_um3": {"400 to 700 nm": 41, "700 to 1350 nm": 6.5}, "mean_interband_ε2_from_800_to_2500_nm": 18}, "structure": {"cell": {"a": 3.715, "c": 20.902}, "sites": [["Sr", "1a", 0, 0, 0], ["Ca", "1d", 0.5, 0.5, 0.5], ["Ca", "2h", 0.5, 0.5, 0.1567], ["Ca", "2h", 0.5, 0.5, 0.3278], ["Zn", "2g", 0, 0, 0.2403], ["Zn", "2g", 0, 0, 0.4141]], "relaxed_in": "r²SCAN", "starting_structure": "a calculated one from the Alexandria database"}, "ground_state": {"method": "r²SCAN", "program": "dft", "energy_above_hull_meV_per_atom": 30, "magnetic_order": "none"}, "notes_on_the_results": {"notes": ["The free electrons' plasma energy is 4.49 eV (4.8 across c and 3.8 along c). The plasmon is given for light polarised across c, where the crystal conducts best. With the transitions between bands, the lowest plasmon lies at 9.46 eV, where that polarisation's ε₁ rises through zero and ε₂, with the free electrons' part, is 0.61.", "Up to 8 eV, the mean ε₂ of the transitions between bands has local peaks of 12 at 1.5 eV and 4.2 at 4.2 eV. For light polarised across c, the ε₂ of the transitions between bands is already over 1 at 0.3 eV, the lowest energy that is looked at, so no onset is given. A clear window, in which it stays under 1 just above the plasmon, is looked for only where the plasmon lies under 5 eV.", "At 633 nm, by axis, ε is −5.9 + 6.8i across c and −8.5 + 5.0i along c. Depending on the polarisation, it reflects 60% across c and 74% along c, a contrast of 13 points by the unrounded values.", "Between 0.5 and 5 eV, a small sphere of it in water absorbs with its most prominent peak at 3.28 eV, where its cross-section for each volume is 87 μm² per μm³ and ε is −2.8 + 3.9i for the polarisation that absorbs most. By 5 eV that cross-section has risen further, to 135. The sphere's plasmon needs ε₁ near −3.5 and a small ε₂."]}, "run_times": {"this_property": ["r²SCAN single point with independent-particle optics (10 atoms, 256 k-points, 128-point k-mesh for the optics, 167 bands, k·p interpolation between the k-points): 1.8 min on 4 vCPUs (AMD EPYC)."]}}